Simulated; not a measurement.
{"formula": "CuCoCrO4", "space_group": "P4_122", "property": "band gap", "method": {"name": "HSE06, without phonons or spin–orbit coupling", "program": "dft", "known_error": "In our tests on 44 magnetic insulators of 3d metals, HSE06 missed the measured gap, mostly an edge of absorption, by 0.7 eV on average, and was usually too wide."}, "notes": ["The least direct gap is taken within one spin.", "HSE06 can hold up moments and open a false gap in a compound that is really a metal, as many with one d electron or a mixed valence are.", "The remaining notes are on the crystal's structure and ground state.", "r²SCAN binds monovalent Cu in oxides too weakly against divalent Cu and the metal, by about 0.1 eV for each Cu atom in our test against measurement. So it makes Cu₂O unstable against CuO and Cu, though the real one is stable.", "r²SCAN+U can choose the wrong magnetic order, or give one to a crystal that really has none."], "caution": "The crystal's structure or ground state is in some doubt; see the notes after the results.", "structure": {"cell": {"a": 5.873, "c": 8.312}, "sites": [["Cu", "4a", 0, 0.2475, 0], ["Co", "4c", 0.2504, 0.2504, 0.375], ["Cr", "4b", 0.5, 0.2467, 0], ["O", "8d", 0.0215, 0.2528, 0.76], ["O", "8d", 0.2525, 0.477, 0.9877]], "relaxed_in": "r²SCAN+U (U = 2.3 eV on Co and 1 eV on Cr)", "starting_structure": "a calculated one from the Open Quantum Materials Database"}, "values": {"band_gap_eV": 1.22, "gap_type": "indirect", "valence_top_at": "A", "conduction_bottom_at": "M", "least_direct_gap_eV": 1.27, "least_direct_gap_at": "M", "sizes_of_the_largest_moments_within_atomic_spheres_μB": {"Cr": 2.45, "Co": 2.45, "Cu": 1.03, "O": 0.23}}, "ground_state": {"method": "r²SCAN+U", "program": "dft", "energy_above_hull_meV_per_atom": 18, "band_gap_eV": 0.24, "magnetic_order": "ferrimagnetic"}, "notes_on_the_results": {"notes": ["Both edges belong to the majority spin.", "The remaining notes are on the crystal's structure and ground state.", "One compound that might be among its lowest competing phases, Cu₅Co₁₉O₃₂ (structure by analogy, space group R3m, with 56 atoms in its primitive cell), went uncalculated, so the energy above the hull may be too low."]}, "run_times": {"this_property": ["HSE06 single point with band energies, 2 runs (28 atoms, 32 k-points, spin-polarised): 1.8 min (bands at 3 k-points) and 2.9 min (bands at 1 k-point) on 16 vCPUs."]}}